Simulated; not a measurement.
{"formula": "Fe2O3", "space_group": "R-3c", "property": "relaxed structure and ground state", "method": {"name": "AM05", "program": "VASP 6.6.1", "in_general": "The crystal is relaxed with density functional theory in VASP, a plane-wave PAW code, using AM05, a GGA functional, with spin. DFT starts from a learned potential's guess (PET-MAD or PET-OMat) where that lies near the starting structure, and from the starting structure too where the guess goes far. A few collinear magnetic orders are tried wherever a moment survives, and the relaxation keeps the starting symmetry unless such an order lowers it. All this is at 0 K, for perfectly ordered crystals, without zero-point energy, spin–orbit coupling, a Hubbard U or long-range dispersion forces. VASP gives the energies, forces and stresses, and our own optimiser moves the atoms and the cell, with the stress corrected for the finite cutoff."}, "caution": "Some of these results are doubtful; see the notes after them.", "structure": {"cell": {"a": 4.921, "c": 13.668}, "sites": [["Fe", "12c", 0, 0, 0.1453], ["O", "18e", 0.3097, 0, 0.25]], "relaxed_in": "AM05", "starting_structure": "a measured one from the Crystallography Open Database", "before_relaxation": {"space_group": "R-3c", "cell": {"a": 5.036, "c": 13.747}, "sites": [["Fe", "12c", 0, 0, 0.1448], ["O", "18e", 0.3061, 0, 0.25]]}}, "values": {"volume_Å3_per_atom": 9.55, "density_g_per_cm3": 5.55, "band_gap_eV": 0.33, "least_direct_gap_eV": 0.34, "magnetic_order": "antiferromagnetic", "net_spin_moment_μB_per_formula_unit": 0.0, "largest_atomic_spin_moment_μB": 3.13}, "measured": ["Measured at an unlisted temperature: a = 5.036 Å and c = 13.747 Å (Maslen et al., Acta Crystallographica B, 1994; COD 2101167). The relaxed volume is 5.1% smaller. In the measured cell, the relaxed fractional coordinates put every atom within 0.02 Å of its measured place."], "notes_on_the_results": {"notes": ["Relaxed Fe₂O₃: space group R-3c, 10 atoms in the primitive cell, 9.55 Å³ per atom, 5.55 g/cm³", "Neighbours: Fe has 6 O (3 at 1.90 and 3 at 2.09 Å) [FeO₆ octahedron, uneven bonds, angles 78 to 102°]. O has 4 Fe (2 at 1.90 and 2 at 2.09 Å). The shortest Fe–Fe distance is 2.86 Å.", "Elemental O couldn't be calculated in AM05, so there is no formation energy.", "Magnetism: undecided, since the states that were compared may fill their orbitals differently. The results here are for the one that ends lowest, which is antiferromagnetic, with no net moment. Spins are opposed in all of the Fe–Fe pairs at 2.86 Å and in none at 2.90 Å. The moments within atomic spheres, whose radii are about 0.4 of each atom's shortest bond and so grow with it, are Fe ±3.13 μB.", "This is the lowest state found from 28 collinear starts. On one structure close to the final one, rougher runs with fewer k-points give the states these energies in meV per Fe, by the share of Fe–Fe pairs that are opposed: this order (all at 2.86 Å, none at 2.90 Å and all at 3.64 Å), −416; none at 2.86 Å, half at 2.90 Å and half at 3.64 Å, −275; all at 2.86 Å, all at 2.90 Å and none at 3.64 Å, −194; none at 2.86 Å, all at 2.90 Å and all at 3.64 Å, −144; parallel (2.2 μB on Fe), 0. With each relaxed and with the full k-points, this state lies 77 meV per Fe below parallel spins. The list leaves out further states, from −56 up. In the list, the states at −275, −194, −144 and 0 are metals.", "The starting symmetry leaves electrons in a partly filled degenerate level, which this order's lower symmetry splits. Parallel spins weren't found with it split alike, so the difference between the two isn't a coupling of spins alone, and isn't counted as one.", "Band gap (AM05): 0.33 eV, indirect, from a point near k = (0.11, 0.5, 0.13) to a point near k = (0.44, 0, 0.92). At their nearest, the two edges' k-points lie 0.16 Å⁻¹ apart. The least direct gap is 0.34 eV, at a point near k = (0.09, 0.51, 0.13). Here k is in the reciprocal axes of the conventional cell."]}, "run_times": {"this_calculation": ["VASP, AM05 single point, 27 runs (10 atoms): from 29 s (196 k-points, light settings) to 2.2 min (162 k-points, spin-polarised, light settings) on 16 vCPUs, summing to 30 min.", "VASP, AM05 single point, 10 runs (spin-polarised, light settings): from 86 s (20 atoms, 81 k-points) to 20 min (40 atoms, 64 k-points) on 32 vCPUs (AMD EPYC), summing to 43 min.", "The learned potential PET-OMat, finite-difference Hessian to precondition DFT's relaxation, 6 runs: from 6 s to 10 s (both of those: 10 atoms) on 4 vCPUs (AMD EPYC), summing to 49 s.", "VASP, AM05 relaxation, 5 runs (10 atoms, spin-polarised): from 3.4 min (245 k-points, 4 steps) to 9.5 min (6×6×6 k-mesh, 9 steps) on 16 vCPUs (AMD EPYC), summing to 35 min.", "VASP, AM05 relaxation (20 atoms, 120 k-points, spin-polarised, 6 steps): 16 min on 32 vCPUs (AMD EPYC).", "VASP, AM05 single point with band energies (10 atoms, 6×6×6 k-mesh, bands at 400 k-points, spin-polarised): 9.1 min on 16 vCPUs (AMD EPYC).", "Together these used 51 vCPU-hours."]}}